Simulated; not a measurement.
{"formula": "ZnMnP2O7", "space_group": "P2_1/c", "property": "electric field gradients and quadrupole couplings", "method": {"name": "r²SCAN+U (U = 1.7 eV on Mn)", "program": "dft", "known_error": "In our tests on 74 crystals, none a known magnet or with a U, 83 quadrupole couplings lay typically 10% from the measured ones, but small ones can be far off, and in four salts with nearly degenerate d orbitals Fe's Mössbauer splittings were mostly 1.6 to 3 times too large."}, "notes": ["The gradients are for atoms at rest. Vzz is the tensor's principal value of largest size. A coupling is the size of eQVzz/h, for the isotope's tabulated quadrupole moment Q (Stone, IAEA, INDC(NDS)-0833, 2021). A site's number counts its element's sites in the structure's order.", "The gradients are those of the magnetic state, whose order, uneven filling of the orbitals or slight distortion can give a site a gradient or an asymmetry that the structure's symmetry forbids. Where it makes a site's atoms differ, the largest is given. An NQR line leaves out the hyperfine field of that order, which would split it.", "The remaining notes are on the crystal's structure and ground state.", "In our tests on oxides of divalent Mn or Ni, the gap in r²SCAN with a U was mostly too narrow, by up to 1.8 eV.", "r²SCAN+U can choose the wrong magnetic order, or give one to a crystal that really has none."], "structure": {"cell": {"a": 7.05, "b": 8.489, "c": 9.085, "beta": 112.68}, "sites": [["Zn", "4e", 0.1975, 0.0603, 0.3154], ["Mn", "4e", 0.2637, 0.068, 0.8946], ["P", "4e", 0.0315, 0.7199, 0.9682], ["P", "4e", 0.4356, 0.7362, 0.2549], ["O", "4e", 0.0115, 0.0887, 0.6547], ["O", "4e", 0.0445, 0.6182, 0.3985], ["O", "4e", 0.1235, 0.2248, 0.4519], ["O", "4e", 0.2494, 0.6728, 0.0983], ["O", "4e", 0.3817, 0.24, 0.296], ["O", "4e", 0.3809, 0.6047, 0.7987], ["O", "4e", 0.466, 0.61, 0.3813]], "relaxed_in": "r²SCAN+U (U = 1.7 eV on Mn)", "starting_structure": "a calculated one from the Materials Project"}, "values": {"sites": {"Zn": {"Vzz_1e21_V_per_m2": 6.91, "asymmetry": 0.12, "isotope": "67Zn", "quadrupole_coupling_size_MHz": 20.4, "highest_NQR_line_MHz": 6.09}, "Mn": {"Vzz_1e21_V_per_m2": 3.24, "asymmetry": 0.79, "Vzz_axis": "at 77° to its shortest bond (to O)", "isotope": "55Mn", "quadrupole_coupling_size_MHz": 25.8, "highest_NQR_line_MHz": 7.07}, "P1": {"Vzz_1e21_V_per_m2": 4.92, "asymmetry": 0.18}, "P2": {"Vzz_1e21_V_per_m2": 6.11, "asymmetry": 0.23}, "O1": {"Vzz_1e21_V_per_m2": 9.65, "asymmetry": 0.49, "isotope": "17O", "quadrupole_coupling_size_MHz": 5.97, "highest_NQR_line_MHz": 1.72}, "O2": {"Vzz_1e21_V_per_m2": 9.24, "asymmetry": 0.7, "isotope": "17O", "quadrupole_coupling_size_MHz": 5.72, "highest_NQR_line_MHz": 1.59}, "O3": {"Vzz_1e21_V_per_m2": 9.45, "asymmetry": 0.45, "isotope": "17O", "quadrupole_coupling_size_MHz": 5.85, "highest_NQR_line_MHz": 1.69}, "O4": {"Vzz_1e21_V_per_m2": 14.3, "asymmetry": 0.27, "isotope": "17O", "quadrupole_coupling_size_MHz": 8.84, "highest_NQR_line_MHz": 2.62}, "O5": {"Vzz_1e21_V_per_m2": 9.62, "asymmetry": 0.49, "isotope": "17O", "quadrupole_coupling_size_MHz": 5.95, "highest_NQR_line_MHz": 1.71}, "O6": {"Vzz_1e21_V_per_m2": 10.8, "asymmetry": 0.21, "isotope": "17O", "quadrupole_coupling_size_MHz": 6.68, "highest_NQR_line_MHz": 1.99}, "O7": {"Vzz_1e21_V_per_m2": 9.37, "asymmetry": 0.57, "isotope": "17O", "quadrupole_coupling_size_MHz": 5.8, "highest_NQR_line_MHz": 1.65}}}, "ground_state": {"method": "r²SCAN+U", "program": "dft", "energy_above_hull_meV_per_atom": 0, "magnetic_order": "antiferromagnetic"}, "notes_on_the_results": {"notes": ["By Löwdin's projections, Mn's d orbitals hold 5.19 electrons, and dxy + dx²−y² − (dxz + dyz)/2 − dz² is +0.02, with z along the axis of Vzz. These counts move charge from anions to cations, so they compare only between sites with like neighbours, and to about 0.03 electron. A positive imbalance makes Vzz more positive, but uneven p orbitals, which aren't counted, often outweigh it."]}, "run_times": {"this_property": ["r²SCAN+U single point with electric field gradients (44 atoms, 72 k-points, spin-polarised): 97 s on 16 vCPUs (AMD EPYC).", "r²SCAN+U single point (44 atoms, 72 k-points, spin-polarised): 1.8 min on 16 vCPUs (AMD EPYC).", "Together these used 54 vCPU-minutes."]}}